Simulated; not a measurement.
{"formula": "PbBrCl", "space_group": "Pnma", "property": "large polarons", "method": {"name": "r²SCAN+rVV10, by Fröhlich's model and Feynman's solution of it, from the band masses, the Born charges and the vibrations at Γ, with the response to a field in r²SCAN", "program": "dft", "known_error": "In our tests on six simple semiconductors and halides, the electrons' coupling lay within 20% of the value that follows from measurements in five (listed by Devreese, arXiv:cond-mat/0004497) and was half of it in CuCl (whose measured phonon we took from memory), and holes, edges of d or f bands and compounds of Pb, Bi or Po weren't tested."}, "notes": ["Spin–orbit coupling is left out. Where an edge is made of the levels of Pb or Br, other than s levels, it can change that carrier's mass severalfold, and the other values change with the mass.", "Masses are in electron masses, at the polar phonons' energy from each band edge, and α is the Fröhlich coupling. The model leaves out short-range forces, which can trap a carrier whatever its α.", "Here k is in the reciprocal vectors of the cell that is given.", "The remaining notes are on the crystal's structure and ground state.", "Without spin–orbit coupling, the gap in r²SCAN+rVV10 of a halide of Tl or Pb is typically about 10% too narrow.", "With spin–orbit coupling a gap in r²SCAN+rVV10 is usually too narrow, so it needn't be nearer the real one than the gap without."], "caution": "Some of these results are doubtful; see the notes after them.", "values": {"electron_frohlich_coupling": null, "electron_polaron_binding_meV": null, "electron_polaron_mass_m_e": null, "hole_frohlich_coupling": 5.72, "hole_polaron_binding_meV": null, "hole_polaron_mass_m_e": null, "mean_longitudinal_polar_phonon_meV": 19}, "structure": {"cell": {"a": 7.755, "b": 4.572, "c": 9.179}, "sites": [["Pb", "4c", 0.247, 0.25, 0.1045], ["Br", "4c", 0.4719, 0.25, 0.8318], ["Cl", "4c", 0.3585, 0.25, 0.4318]], "relaxed_in": "r²SCAN+rVV10", "starting_structure": "a calculated one from the Materials Project"}, "ground_state": {"method": "r²SCAN+rVV10", "program": "dft", "energy_above_hull_meV_per_atom": 0, "magnetic_order": "none"}, "notes_on_the_results": {"notes": ["ε∞ is 5.43 and ε₀ is 45.9, and 1/ε∞ − 1/ε₀, as a mean over directions, is 0.162. The longitudinal polar modes that screen most lie between 15 and 26 meV.", "Electrons, at a point near k = (0.36, 0.26, 0.02): the conductivity mass is 0.52, and α uses ⟨√m⟩² = 0.58. Summed over the polar modes, α is 3.30, and with a mean phonon of 19 meV the length √(ħ/2mω) is 18.4 Å. The polaron is bound by 67.0 meV, and its mass is 1.2. With the band's anisotropy, the coupling is taken to add to the polaron's mass as α = 3.84 would in a round band. By direction and band, the masses run from about 0.27 to 1.2 or more, so one mass stands for them only roughly. None of these numbers for the electrons counts as a value, since in r²SCAN+rVV10 another valley at a point near k = (0.29, 0, 0.47), or a flat stretch of the band, lies within 0.05 eV of their edge, and the model leaves that out.", "Holes, at a point near k = (0, 0.43, 0): the conductivity mass is 1.5, and α uses ⟨√m⟩² = 1.8. Summed over the polar modes, α is 5.72, and with a mean phonon of 19 meV the length √(ħ/2mω) is 10.6 Å. The polaron is bound by 123 meV, and its mass is 24. With the band's anisotropy, the coupling is taken to add to the polaron's mass as α = 7.15 would in a round band. By direction and band, the masses run from about 0.77 to 5.0 or more, so one mass stands for them only roughly. The polaron's binding and mass count as no value, since so strongly coupled a carrier may well trap itself and hop, which a large polaron's model doesn't describe. Another valley at the zone-boundary point k = (0.5, 0, 0.5), 0.12 eV further from the gap, is left out.", "The remaining notes are on the crystal's structure and ground state.", "Learned potentials relaxed some other structures of this formula and put them higher, and DFT didn't calculate them, so one may still be lower."]}, "run_times": {"this_property": ["r²SCAN+rVV10 finite-difference Γ-point phonons with their ground state (12 atoms, 45 k-points): 43 s on 16 vCPUs (AMD EPYC).", "r²SCAN DFPT permittivity and Born charges with their ground state (12 atoms, 45 k-points, further k-points of its own for the field's response): 15 s on 16 vCPUs (AMD EPYC).", "r²SCAN+rVV10 single point with band energies, 2 runs (12 atoms, 45 k-points): 10 s (bands at 98 k-points) and 20 s (bands at 393 k-points) on 16 vCPUs (AMD EPYC).", "r²SCAN+rVV10 single point with band energies, 5 runs (12 atoms, 45 k-points): from 8 s (bands at 1 k-point) to 10 s (bands at 12 k-points) on 4 vCPUs (AMD EPYC), summing to 43 s.", "Together these used 26 vCPU-minutes."]}}